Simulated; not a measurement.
{"formula": "TaSe2S", "space_group": "Cmcm", "property": "optical response and colour of a metal", "method": {"name": "r²SCAN+rVV10", "program": "dft", "known_error": "In our tests on 21 metals, its reflectance near 633 nm missed the measured one by 4 percentage points in the median, but by 19 to 28 in copper, TiN and AuAl₂, and in an earlier test by 38 in VN."}, "notes": ["The spectrum is that of independent particles, without local fields or spin–orbit coupling. The free electrons' damping isn't calculated, but taken as 0.1 eV. The transitions between bands are smeared by 0.1 eV, and their lifetimes, which would smooth peaks and dips, are left out.", "A reflectance is a flat surface's at normal incidence, and the colour is that of its mirror reflection in daylight. They and ε are means over polarisations. The film is free-standing and has that mean ε, and the sunlight is AM1.5G. The sphere is far smaller than the wavelength, and a value for a range is a mean over photon energy. The dip is the lowest clear local minimum from 390 to 750 nm, and its place is only rough.", "Local fields would change ε most for light polarised perpendicular to its layers.", "The lowest plasmon is taken as the first energy at which ε₁ rises through zero with an ε₂ under 2, or under 5 if that zero is sharp. The strongest peak of energy loss can lie far higher. Over 8 eV ε₁ often grazes zero, so the plasmon can be many eV wide, and another zero could have counted. Its energy hasn't been tested against measurement."], "values": {"unscreened_plasma_energy_of_free_electrons_eV": 3.85, "least_unscreened_plasma_energy_over_polarisations_eV": 1.18, "polarisation_of_plasmon_and_onset": "along a", "lowest_plasmon_eV": 21.5, "interband_onset_eV": null, "reflectance_percent": {"450 nm": 33, "550 nm": 29, "633 nm": 31, "650 nm": 32}, "permittivity_at_633_nm": {"ε1": 4.9, "ε2": 7.5}, "dip_in_reflectance": {"wavelength_nm": 580, "reflectance_percent": 29}, "interband_ε2": {"0.5 eV": 26, "0.75 eV": 7.5, "1 eV": 8.5, "1.25 eV": 9.5, "1.5 eV": 8.2, "2 eV": 7.0, "3 eV": 9.5, "5 eV": 10}, "colour_CIELAB": {"L*": 61, "a*": 2, "b*": -5, "C*": 5}, "sunlight_absorbed_by_an_opaque_piece_percent": 58, "daylight_through_a_10_nm_film_percent": 50, "width_of_hyperbolic_range_eV": 0.88, "absorption_of_a_small_sphere_in_water_um2_per_um3": {"400 to 700 nm": 11, "700 to 1350 nm": 9.8}, "mean_interband_ε2_from_800_to_2500_nm": 10}, "structure": {"cell": {"a": 3.342, "b": 12.319, "c": 8.089}, "sites": [["Ta", "4c", 0, 0.2374, 0.25], ["Se", "8f", 0, 0.1448, 0.5696], ["S", "4c", 0, 0.5951, 0.25]], "relaxed_in": "r²SCAN+rVV10", "starting_structure": "a calculated one from the Alexandria database"}, "ground_state": {"method": "r²SCAN+rVV10", "program": "dft", "energy_above_hull_meV_per_atom": 91, "magnetic_order": "none"}, "notes_on_the_results": {"notes": ["The free electrons' plasma energy is 3.85 eV (5.1 along a, 1.2 along b and 4.2 along c). The plasmon is given for light polarised along a, where the crystal conducts best. That polarisation's ε₁ first rises through zero at 1.59 eV, but with an ε₂ of 6.4 that is too damped to count as a plasmon. The lowest zero that is sharp, or has little loss, is the plasmon at 21.50 eV.", "Up to 8 eV, the mean ε₂ of the transitions between bands has local peaks of 9.5 at 1.2 eV and 13 at 3.5 eV. For light polarised along a, the ε₂ of the transitions between bands is already over 1 at 0.3 eV, the lowest energy that is looked at, so no onset is given. A clear window, in which it stays under 1 just above the plasmon, is looked for only where the plasmon lies under 5 eV.", "At 633 nm, by axis, ε is 2.4 + 6.6i along a, 4.2 + 5.7i along b and 8.0 + 10i along c. Depending on the polarisation, it reflects 30% along a, 26% along b and 36% along c, a contrast of 10 points.", "Between 0.5 and 5 eV, a small sphere of it in water absorbs with its most prominent peak at 1.43 eV, where its cross-section for each volume is 15 μm² per μm³ and ε is −3.1 + 5.5i for the polarisation that absorbs most. By 5 eV that cross-section has risen further, to 38. The sphere's plasmon needs ε₁ near −3.5 and a small ε₂.", "From 0.34 eV to 1.22 eV the crystal is hyperbolic: ε₁ is negative for one polarisation and positive for another, and in both larger in size than ε₂. The loss matters least at 0.76 eV, where ε is −50 + 16i along a, 14 + 5.7i along b and −15 + 10i along c. Its lower end is set by the positive ε₁, and just beyond it ε is 6.6 + 6.8i along b. Its upper end is set by the positive ε₁, and just beyond it ε is 12 + 13i along b."]}, "run_times": {"this_property": ["r²SCAN+rVV10 single point with independent-particle optics (8 atoms, 432 k-points, 216-point k-mesh for the optics, 110 bands, k·p interpolation between the k-points): 99 s on 4 vCPUs (Intel Xeon)."]}}